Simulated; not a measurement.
{"formula": "Fe2Ni6Pt", "space_group": "C2/m", "property": "magnetocrystalline anisotropy and orbital moments", "method": {"name": "r²SCAN with spin–orbit coupling, in the projected form, by second variation, summed by tetrahedra", "program": "dft", "known_error": "On 20 ferromagnetic metals in our tests, given their measured structures and orders, it had the measured easy direction for 16 and the anisotropy constant within a factor of two for 10, but another order can reverse its sign. r²SCAN has no unique form for spins that can tilt. On 60 random magnets with small cells, in the DFT code but with smearing, older PAW data and coarser k-meshes, the spin–orbit part in its multicollinear form, which we trust less, differed from the projected form's by a median of 21%, and had the other sign for 6. In the projected form, second variation came within 10% of self-consistent runs for 56 of the 58 of those that had both."}, "notes": ["The anisotropy is for 0 K, and includes the dipolar energy. We haven't tested the orbital moments against measurements.", "An element's sites are numbered as they come in the structure.", "The remaining notes are on the crystal's structure and ground state.", "r²SCAN puts the magnetic metals Cr, Fe and Co too low in energy beside many of their compounds, so one that has been made can seem unstable, most of all where that element is among its competing phases.", "r²SCAN can give a metal moments that are too large, or that the real one lacks, and can choose the wrong order."], "caution": "Some of these results are doubtful; see the notes after them.", "structure": {"cell": {"a": 8.023, "b": 3.573, "c": 7.581, "beta": 108.69}, "sites": [["Fe", "4i", 0.3246, 0, 0.7664], ["Ni", "4i", 0.0004, 0, 0.34], ["Ni", "4i", 0.3351, 0, 0.1193], ["Ni", "4i", 0.3354, 0, 0.449], ["Pt", "2a", 0, 0, 0]], "relaxed_in": "r²SCAN", "starting_structure": "a calculated one from the Alexandria database"}, "values": {"anisotropy_constant_MJ_per_m3": 0.38, "anisotropy_energy_meV_per_magnetic_atom": 0.031, "easy_axis": "b", "hard_axis": "[1 0 −0.21]", "direction_is_clear_of_the_k_point_error": false, "spin_magnetisation_T": 1.22, "orbital_moments_μB": {"spins along b": {"Fe": 0.059, "Ni1": 0.042, "Ni2": 0.023, "Ni3": 0.051, "Pt": 0.109}, "spins along [0.46 0 1]": {"Fe": 0.057, "Ni1": 0.047, "Ni2": 0.01, "Ni3": 0.056, "Pt": 0.117}}}, "ground_state": {"method": "r²SCAN", "program": "dft", "energy_above_hull_meV_per_atom": 49, "magnetic_order": "ferromagnetic"}, "notes_on_the_results": {"notes": ["Spin–orbit coupling is added to the collinear state by second variation. In r²SCAN the spin moments within atomic spheres are Fe 3.16, Ni1 0.79, Ni2 0.79, Ni3 0.80, Pt 0.35 μB. The magnetic atoms are taken to be those of Fe, Ni1, Ni2 and Ni3.", "The easiest direction comes out as b. Spins along [0.46 0 1] cost 0.0307 meV per magnetic atom more, and along [1 0 −0.21], the hardest, 0.1831. The barrier between the first two is K = 0.382 MJ/m³, to within about 0.353 from the k-points and how they are summed. K is too near its error, so which direction is easier isn't settled.", "In meV per magnetic atom, the energy along [0.46 0 1] less that along b is made of −0.0272 from spin–orbit coupling in second variation with smearing, +0.0566 from removing the smearing and +0.0012 from the dipolar fields between the atoms (without a sample's shape). Half the change in each element's spin–orbit energy is Fe +0.0106, Ni +0.0700, Pt −0.0828. That splits what two elements cause together equally between them, and would add up to the first part if second order were exact. Here the shares add up to −0.0022, which is far from it, so they are at best a rough guide to which element causes the anisotropy.", "Orbital moments are means over a site's atoms, projected on orthogonalised (Löwdin) atomic orbitals, in second variation, and positive where parallel to the atom's spin.", "The anisotropy field 2|K|/M would be 0.79 T and the hardness 0.57, but no field, magnetic hardness or energy product is given as a value, since K's sign isn't settled.", "The elements' parts nearly cancel, so second variation may be far off a self-consistent result.", "The dipolar part is summed over the spin density of the run without spin–orbit coupling. It leaves out each atom's field on itself, taking an atom to be all the points that lie nearest to it.", "In its projected form, r²SCAN sees the spin density only along the direction that is being tested, so a tilt of the spins away from that direction has no exchange field.", "The finest k-mesh has 11,664 points. The directions' energies are summed on it by tetrahedra, which have no smearing but converge more slowly with the k-mesh. The density, the spin and orbital moments and the elements' shares have a Gaussian smearing of 0.1 eV. The PAW data and the cutoff, of 627 eV, are the defaults of the DFT code."]}, "run_times": {"this_property": ["r²SCAN single point (9 atoms, 432 k-points, spin-polarised): 34 s on 8 vCPUs (Intel Xeon).", "NumPy and SciPy, dipolar sum over the spin density: 4 s on 8 vCPUs (Intel Xeon).", "r²SCAN single point with force-theorem magnetic anisotropy, continued from the converged state, 2 runs (9 atoms, 432 k-points, spin-polarised): 5.4 min (3,456-point k-mesh for the non-self-consistent bands) and 12 min (11,664-point k-mesh for the non-self-consistent bands) on 8 vCPUs (Intel Xeon).", "Together these used 2.5 vCPU-hours."]}}